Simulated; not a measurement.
{"formula": "CaYCuSe3", "space_group": "P2_1/m", "property": "orbital make-up of the electronic states", "method": {"name": "r²SCAN, with Löwdin's projections of the states", "program": "our DFT code", "known_error": "In our tests on 61 crystals, our DFT code and VASP agreed within 0.05 eV on a centre and 1 point on a share nine times in ten, but another choice of orbitals often changes a share by 10 to 60% of itself, and typically moves a centre by 0.1 eV, or by 0.3 for an early metal's d and 0.7 for a metal's p."}, "notes": ["Our DFT code projects the states on free atoms' orbitals, made orthogonal by Löwdin's method, and our own script averages over energy, so counts and shares are approximate.", "A shell's centre is the mean energy of the middle 80% of its filled states, over all its element's atoms, and its marks are the means around their 10% and 90% points. Its count includes its share of the bonds, so a formally empty shell has one too.", "Energies are from the valence-band top, and states are counted down to −12 eV, or −17 for Y 4d and Se 4p. A shell may have gaps between its marks, so its centre is a mean and needn't be a level. Weight in a distant band can pull a mark far out, and the centre too.", "The shares of the highest filled and the lowest empty state are means over any states that are degenerate with them. Those within 0.3 eV can differ, since a flatter band nearby can outweigh that state.", "The rest of the states lies in shells that aren't named, such as most elements' outer s, or in no orbital, as between the atoms. Most metals' empty p shells aren't projected on, so their neighbours' counts and shares take in part of that weight.", "The empty d shell of Ca is projected on for the shares, and not for the counts.", "The d shells of Ca and Y are wide enough to take in part of the neighbours' states, so their weight in the filled states can be too high.", "These states are calculated without spin–orbit coupling, which would split Se 4p.", "The remaining notes are on the crystal's structure and ground state.", "r²SCAN puts Cu's and Ag's filled d levels too high, so such a compound's gap is typically 0.6 to 1.1 eV too narrow, and can close."], "caution": "The crystal's structure or ground state is in some doubt; see the notes after the results.", "structure": {"cell": {"a": 8.258, "b": 3.987, "c": 8.954, "beta": 102.49}, "sites": [["Ca", "2e", 0.1858, 0.25, 0.244], ["Y", "2e", 0.6741, 0.25, 0.1715], ["Cu", "2e", 0.0793, 0.25, 0.58], ["Se", "2e", 0.0904, 0.25, 0.8588], ["Se", "2e", 0.5759, 0.25, 0.8382], ["Se", "2e", 0.7695, 0.25, 0.4923]], "relaxed_in": "r²SCAN", "starting_structure": "a calculated one from the Open Quantum Materials Database"}, "values": {"filled_shells": {"Y 4d": {"electrons_per_atom": 1.9, "centre_eV": null, "lower_mark_eV": null, "upper_mark_eV": -1.5}, "Cu 3d": {"electrons_per_atom": 9.8, "centre_eV": -2.12, "lower_mark_eV": -3.7, "upper_mark_eV": -0.9}, "Se 4p": {"electrons_per_atom": 5.0, "centre_eV": -3.07, "lower_mark_eV": -4.7, "upper_mark_eV": -1.2}}, "shares_within_0.3_eV_of_the_valence_band_top_percent": {"Se 4p": 49, "Cu 3d": 43, "Ca 3d": 4, "Y 4d": 3, "the rest": 2}, "shares_within_0.3_eV_of_the_conduction_band_bottom_percent": {"Y 4d": 63, "Ca 3d": 22, "Se 4p": 8, "Cu 3d": 2, "the rest": 6}, "shares_of_the_highest_filled_state_percent": {"Se 4p": 53, "Cu 3d": 41, "Ca 3d": 3, "Y 4d": 2, "the rest": 1}, "shares_of_the_lowest_empty_state_percent": {"Y 4d": 63, "Ca 3d": 24, "Se 4p": 5, "Cu 3d": 1, "the rest": 5}}, "ground_state": {"method": "r²SCAN", "program": "our DFT code", "energy_above_hull_meV_per_atom": 6, "magnetic_order": "none"}, "notes_on_the_results": {"notes": ["Part of Y 4d lies far down, among the s bands, which pull its lower mark down to −11.8 eV, and can pull its centre too, which comes out at −3.90 eV, so neither is given as a value.", "The remaining notes are on the crystal's structure and ground state.", "The crystal's relaxation moved far from the starting structure.", "The crystal lies 6 meV per atom above another structure of this formula, one from OQMD in space group Pnma."]}, "run_times": {"this_property": ["Our DFT code, r²SCAN single point with density of states, 2 runs (12 atoms, 128 k-points, 686-point k-mesh for the density of states): 41 to 43 s each on 16 vCPUs (AMD EPYC).", "Of these, the runs added for the analysis of the shells (methods run: r²SCAN) used 11 vCPU-minutes.", "Of these, the runs added for the analysis of the band edges (methods run: r²SCAN) used 11 vCPU-minutes.", "A calculation may also rest on runs that weren't added for it."]}}